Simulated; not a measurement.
{"formula": "Ca3Ag7Zn4", "space_group": "C2/m", "property": "plasma frequency and Fermi velocity", "method": {"name": "r²SCAN", "program": "The DFT code and BoltzTraP2 26.3.1", "known_error": "In our tests on 28 metals, its plasma frequencies missed the measured ones by 13% in the median and were mostly too high, most of all in the magnets Fe and FeSn, at 1.7 and 2.6 times the measured."}, "notes": ["BoltzTraP2 interpolated the bands from 4591 irreducible k-points. The sums over the Fermi surface are at 300 K, without spin–orbit coupling. The plasma frequency is Drude's, unscreened. All electrons are taken to have one mean free path λ, which isn't calculated. Correlations that make electrons heavier are left out."], "structure": {"cell": {"a": 16.271, "b": 4.445, "c": 9.447, "beta": 124.86}, "sites": [["Ca", "2a", 0, 0, 0], ["Ca", "4i", 0.3103, 0, 0.3153], ["Ag", "2c", 0, 0, 0.5], ["Ag", "4i", 0.1368, 0, 0.4067], ["Ag", "4i", 0.3173, 0, 0.9634], ["Ag", "4i", 0.4996, 0, 0.2867], ["Zn", "4i", 0.1236, 0, 0.8409], ["Zn", "4i", 0.3292, 0, 0.6968]], "relaxed_in": "r²SCAN", "starting_structure": "a calculated one from the Alexandria database"}, "values": {"plasma_frequency_eV": 4.79, "rms_fermi_velocity_1e5_m_per_s": 6.66, "resistivity_times_mean_free_path_1e-16_ohm_m2": 15.6, "lowest_plasma_frequency_eV": 4.06, "highest_plasma_frequency_eV": 5.5, "resistivity_times_mean_free_path_along_best_axis_1e-16_ohm_m2": 12.1, "resistivity_times_mean_free_path_along_worst_axis_1e-16_ohm_m2": 20.8}, "ground_state": {"method": "r²SCAN", "program": "dft", "energy_above_hull_meV_per_atom": 16, "magnetic_order": "none"}, "notes_on_the_results": {"notes": ["The plasma frequency is 5.50 eV along b, 4.70 at 2° from the normal to the bc plane and 4.06 at 2° from c, with a root mean square of 4.79. On their own k-mesh, these sums have 0.40 states per eV and atom at the Fermi level.", "The resistivity times λ is 12.1 × 10⁻¹⁶ Ω m² along b, 16.1 at 3° from the normal to the bc plane and 20.8 at 3° from c, with a harmonic mean of 15.6."]}, "run_times": {"this_property": ["r²SCAN single point with band energies, 14 runs (14 atoms, 189 k-points): from 19 s (bands at 85 k-points) to 73 s (bands at 783 k-points) on 16 vCPUs (AMD EPYC), summing to 10 min.", "BoltzTraP2, band interpolation and Boltzmann transport, 4 runs (14 atoms, 7 bands): from 6 s (85 irreducible k-points) to 14 s (1,566 irreducible k-points) on 4 vCPUs (AMD EPYC), summing to 37 s.", "BoltzTraP2, band interpolation and Boltzmann transport (14 atoms, 7 bands, 4,591 irreducible k-points): 50 s on 32 vCPUs (Intel Xeon).", "Together these used 3.2 vCPU-hours."]}}